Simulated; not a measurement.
{"formula": "Na2MoBr6", "space_group": "R-3", "property": "band gap", "method": {"name": "HSE06, without phonons or spin–orbit coupling", "program": "dft", "known_error": "In our one test on a magnet of a 4d or 5d metal HSE06's gap was about 2 eV wider than the measured one, and in 44 magnetic insulators of 3d metals it missed by 0.7 eV on average."}, "notes": ["The least direct gap is taken within one spin.", "HSE06's band edges were sought on its k-mesh, at points where the ground state's bands lie at or near their edges, and where its own levels pointed to a narrower gap. So a place that symmetry doesn't fix is usually taken from those bands, and is only rough.", "An atomic sphere holds only a third to three quarters of a 4d or 5d ion's spin.", "Coordinates of k are in the reciprocal axes of the conventional cell.", "The remaining notes are on the crystal's structure and ground state.", "r²SCAN+U+rVV10 can choose the wrong magnetic order, or give one to a crystal that really has none."], "caution": "The crystal's structure or ground state is in some doubt; see the notes after the results.", "values": {"band_gap_eV": 1.12, "gap_type": "indirect", "valence_top_at": "near k = (0.02, 0.51, 0.15)", "conduction_bottom_at": "Γ", "least_direct_gap_eV": 1.41, "least_direct_gap_at": "zone-boundary point k = (0, 0, 1.5)", "sizes_of_the_largest_moments_within_atomic_spheres_μB": {"Mo": 1.54}}, "structure": {"cell": {"a": 7.049, "c": 17.986}, "sites": [["Na", "6c", 0, 0, 0.3194], ["Mo", "3a", 0, 0, 0], ["Br", "18f", 0.0255, 0.3078, 0.0833]], "relaxed_in": "r²SCAN+U+rVV10 (U = 2.7 eV on Mo)", "starting_structure": "a calculated one, made by putting other elements into a structure from the Materials Project or the Crystallography Open Database and relaxing it with the learned potential PET-OMat"}, "ground_state": {"method": "r²SCAN+U+rVV10", "program": "dft", "energy_above_hull_meV_per_atom": 49, "band_gap_eV": 0.75, "magnetic_order": "ferromagnetic"}, "notes_on_the_results": {"notes": ["Both edges belong to the majority spin.", "The remaining notes are on the crystal's structure and ground state.", "Another structure of this formula, one from Alexandria in space group P2_1/c, lies 13 meV per atom below the crystal.", "The gap in r²SCAN+U+rVV10 may be too narrow, but a U on Mo or W can also open a gap in a crystal that is really a metal."]}, "run_times": {"this_property": ["HSE06 single point with band energies, 2 runs (9 atoms, 3×3×3 k-mesh, bands at 5 k-points, spin-polarised): 24 to 51 s each on 16 vCPUs (Intel Xeon).", "PBEsol+U single point, 4 runs (9 atoms, 2×2×2 k-mesh, spin-polarised): 5 to 10 s each on 4 vCPUs (Intel Xeon), summing to 31 s.", "PBEsol+U search for the lowest filling of the orbitals (9 atoms, 2×2×2 k-mesh, spin-polarised, light settings): 19 s on 4 vCPUs (Intel Xeon).", "Together these used 23 vCPU-minutes."]}}